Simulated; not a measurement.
{"formula": "ScHfCo4", "space_group": "F-43m", "property": "optical response and colour of a metal", "method": {"name": "r²SCAN", "program": "dft", "known_error": "In our tests on 21 metals, its reflectance near 633 nm missed the measured one by 4 percentage points in the median, but by 19 to 28 in copper, TiN and AuAl₂, and in an earlier test by 38 in VN."}, "notes": ["The spectrum is that of independent particles, without local fields or spin–orbit coupling. The free electrons' damping isn't calculated, but taken as 0.1 eV. The transitions between bands are smeared by 0.1 eV, and their lifetimes, which would smooth peaks and dips, are left out.", "A reflectance is a flat surface's at normal incidence, and the colour is that of its mirror reflection in daylight. They and ε are means over polarisations. The film is free-standing and has that mean ε, and the sunlight is AM1.5G. The sphere is far smaller than the wavelength, and a value for a range is a mean over photon energy.", "These are the figures of the magnetic order that is given, and can change much with that order. The plasma energy and colour can be far off if the moments are false.", "The lowest plasmon is taken as the first energy at which ε₁ rises through zero with an ε₂ under 2, or under 5 if that zero is sharp. The strongest peak of energy loss can lie far higher. Over 8 eV ε₁ often grazes zero, so the plasmon can be many eV wide, and another zero could have counted. Its energy hasn't been tested against measurement.", "The remaining notes are on the crystal's structure and ground state.", "r²SCAN puts the magnetic metals Cr, Fe and Co too low in energy beside many of their compounds, so one that has been made can seem unstable, most of all where that element is among its competing phases.", "r²SCAN can give a metal moments that are too large, or that the real one lacks, and can choose the wrong order."], "structure": {"cell": {"a": 6.882}, "sites": [["Sc", "4a", 0, 0, 0], ["Hf", "4c", 0.25, 0.25, 0.25], ["Co", "16e", 0.6249, 0.6249, 0.6249]], "relaxed_in": "r²SCAN", "starting_structure": "a calculated one from the Alexandria database"}, "values": {"unscreened_plasma_energy_of_free_electrons_eV": 3.64, "lowest_plasmon_eV": 15.13, "interband_onset_eV": null, "reflectance_percent": {"450 nm": 58, "550 nm": 60, "633 nm": 63, "650 nm": 63}, "permittivity_at_633_nm": {"ε1": -5.5, "ε2": 30}, "interband_ε2": {"0.5 eV": 49, "0.75 eV": 52, "1 eV": 48, "1.25 eV": 43, "1.5 eV": 35, "2 eV": 28, "3 eV": 16, "5 eV": 8.4}, "plasmonic_quality_−ε1/ε2_at_633_nm": 0.19, "colour_CIELAB": {"L*": 82, "a*": 0, "b*": 2, "C*": 2}, "sunlight_absorbed_by_an_opaque_piece_percent": 38, "daylight_through_a_10_nm_film_percent": 17, "absorption_of_a_small_sphere_in_water_um2_per_um3": {"400 to 700 nm": 12, "700 to 1350 nm": 3.6}, "mean_interband_ε2_from_800_to_2500_nm": 46}, "ground_state": {"method": "r²SCAN", "program": "dft", "energy_above_hull_meV_per_atom": 18, "magnetic_order": "ferromagnetic"}, "notes_on_the_results": {"notes": ["The mean ε₁ first rises through zero at 0.54 eV, but with an ε₂ of 56 that is too damped to count as a plasmon. The lowest zero that is sharp, or has little loss, is the plasmon at 15.13 eV.", "The mean ε₂ of the transitions between bands is already over 1 at 0.3 eV, the lowest energy that is looked at, so no onset is given. A clear window, in which it stays under 1 just above the plasmon, is looked for only where the plasmon lies under 5 eV.", "The absorption of a small sphere of it in water has no strong, clear peak between 0.5 and 5 eV, but rises to 64 μm² per μm³ by 5 eV. The sphere's plasmon needs ε₁ near −3.5 and a small ε₂."]}, "run_times": {"this_property": ["r²SCAN single point with independent-particle optics (6 atoms, 10×10×10 k-mesh, 114 bands, k·p interpolation between the k-points, spin-polarised): 1.8 min on 4 vCPUs (AMD EPYC)."]}}